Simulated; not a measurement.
{"formula": "Cu2O", "space_group": "Cmcm", "property": "Seebeck coefficient against doping and temperature", "of": {"carriers": "electrons"}, "method": {"name": "Boltzmann equation at a constant relaxation time, on HSE06's bands with spin–orbit coupling, as our own script fitted them to its levels and r²SCAN's", "program": "The DFT code and BoltzTraP2 26.3.1", "known_error": "In our tests on 16 doped crystals with gaps under 1 eV in r²SCAN, it missed 66 measured coefficients by 20 μV/K in the median, and nine in ten by under 70."}, "notes": ["BoltzTraP2 interpolated the bands from 478 k-points that symmetry leaves distinct, and misses further points near the edges by about 1 meV.", "Each mass is that of one parabolic band with as many electrons and the same conductivity or Seebeck coefficient.", "The values without an axis are for grains of all orientations side by side.", "While one sign of carrier conducts, the coefficient depends on how the relaxation time changes with energy, and not on its length. The second set of values has scattering in proportion to the density of states, which in doped crystals missed measurements by more, nearly always falling short, and sometimes had the wrong sign.", "The highest power factor is sought among the dopings of 10¹⁷ to 10²¹ per cm³ that give the coefficient the carriers' own sign, and leave the Fermi level within 0.5 eV of the gap.", "Doping only moves the Fermi level in the static crystal's bands, which is crude at 10²¹ per cm³. Phonon drag and polarons are left out, and whether the crystal can be so doped or so heated isn't calculated.", "The remaining notes are on the crystal's structure and ground state.", "r²SCAN binds monovalent Cu in oxides too weakly against divalent Cu and the metal, by about 0.1 eV for each Cu atom in our test against measurement. So it makes Cu₂O unstable against CuO and Cu, though the real one is stable.", "r²SCAN puts Cu's and Ag's filled d levels too high, so such a compound's gap is typically 0.8 to 1.5 eV too narrow, and can close."], "caution": "The crystal's structure or ground state is in some doubt; see the notes after the results.", "values": {"net_doping_per_cm3": [1e+18, 1e+19, 1e+20, 1e+21], "seebeck_coefficient_microvolt_per_K": {"300 K": [-522, -325, -139, -32], "600 K": [-603, -406, -213, -63], "900 K": [-652, -454, -259, -90]}, "seebeck_coefficient_with_scattering_by_density_of_states_microvolt_per_K": {"300 K": [-492, -295, -114, -23], "600 K": [-570, -373, -182, -45], "900 K": [-618, -420, -226, -67]}, "seebeck_coefficient_by_axis_microvolt_per_K": {"a": {"300 K": [-520, -323, -138, -31], "600 K": [-601, -403, -211, -61], "900 K": [-649, -451, -256, -88]}, "b": {"300 K": [-544, -346, -153, -37], "600 K": [-622, -424, -229, -71], "900 K": [-670, -472, -275, -100]}, "c": {"300 K": [-519, -322, -136, -31], "600 K": [-600, -402, -209, -61], "900 K": [-648, -450, -255, -89]}}, "conductivity_over_relaxation_time_1e18_per_ohm_m_s": {"300 K": [0.028, 0.28, 2.8, 29], "600 K": [0.028, 0.28, 2.8, 29], "900 K": [0.029, 0.29, 2.9, 29]}, "conductivity_over_relaxation_time_by_axis_1e18_per_ohm_m_s": {"a": {"300 K": [0.044, 0.44, 4.4, 42], "600 K": [0.043, 0.43, 4.3, 42], "900 K": [0.043, 0.43, 4.3, 42]}, "b": {"300 K": [0.0097, 0.098, 1.1, 15], "600 K": [0.011, 0.11, 1.2, 15], "900 K": [0.012, 0.12, 1.3, 15]}, "c": {"300 K": [0.031, 0.31, 3.1, 29], "600 K": [0.031, 0.31, 3.0, 29], "900 K": [0.03, 0.3, 3.0, 29]}}, "fermi_level_above_the_conduction_band_bottom_eV": {"300 K": [-0.1, -0.03, 0.05, 0.31], "600 K": [-0.24, -0.12, 0.02, 0.31], "900 K": [-0.4, -0.22, -0.03, 0.3]}, "conductivity_mass_in_electron_masses": {"300 K": [1.0, 1.0, 0.99, 0.98], "600 K": [0.99, 0.99, 0.99, 0.98], "900 K": [0.99, 0.99, 0.99, 0.99]}, "seebeck_mass_in_electron_masses": {"300 K": [1.3, 1.2, 1.2, 1.1], "600 K": [1.2, 1.2, 1.2, 1.1], "900 K": [1.1, 1.1, 1.1, 1.1]}, "highest_power_factor_over_relaxation_time_1e10_W_per_m_K2_s": {"300 K": 5.5, "600 K": 15, "900 K": 26}, "doping_at_that_power_factor_per_cm3": {"300 K": 9e+19, "600 K": 3e+20, "900 K": 4e+20}, "seebeck_coefficient_at_that_power_factor_microvolt_per_K": {"300 K": -145, "600 K": -138, "900 K": -142}, "gap_of_these_bands_eV": 1.89}, "structure": {"cell": {"a": 3.692, "b": 7.215, "c": 5.888}, "sites": [["Cu", "4a", 0, 0, 0], ["Cu", "4c", 0, 0.311, 0.25], ["O", "4c", 0, 0.8437, 0.25]], "relaxed_in": "r²SCAN", "starting_structure": "a calculated one from the Open Quantum Materials Database"}, "ground_state": {"method": "r²SCAN", "program": "dft", "energy_above_hull_meV_per_atom": 120, "magnetic_order": "none"}, "notes_on_the_results": {"notes": ["The bands are r²SCAN's, corrected by a fit to HSE06's own levels at 49 k-points. Near the edges the fit misses a point that is left out of it by about 5 meV, on average.", "The bands have a gap of 1.89 eV, against a gap of 0.71 eV in r²SCAN with spin–orbit coupling.", "Within 0.3 eV of their bottom, the conduction bands have minima at Γ (one valley).", "The remaining notes are on the crystal's structure and ground state.", "Another structure of this formula, a measured one (COD 9007497) in space group Pn-3m, lies 93 meV per atom below the crystal."]}, "run_times": {"this_property": ["r²SCAN+SOC single point with band energies, 5 runs (6 atoms, 240 k-points): from 8 s (bands at 54 k-points) to 15 s (bands at 125 k-points) on 16 vCPUs (AMD EPYC), summing to 56 s.", "r²SCAN+SOC single point with band energies, 2 runs (6 atoms, 240 k-points): 17 s (bands at 11 k-points) and 22 s (bands at 18 k-points) on 4 vCPUs (AMD EPYC).", "Gaussian-process model of a hybrid's correction to the bands, 3 runs: 1 to 2 s each on 4 vCPUs (AMD EPYC), summing to 5 s.", "HSE06+SOC single point with band energies, 2 runs (6 atoms, 75 k-points, light settings): 53 s (bands at 18 k-points) and 60 s (bands at 13 k-points) on 16 vCPUs (AMD EPYC).", "BoltzTraP2, band interpolation and Boltzmann transport (6 atoms, 5 bands, 478 irreducible k-points): 6 s on 4 vCPUs (AMD EPYC).", "BoltzTraP2, band interpolation and search for valleys (6 atoms, 5 bands, 478 irreducible k-points): 5 s on 4 vCPUs (AMD EPYC).", "Together these used 49 vCPU-minutes."]}}